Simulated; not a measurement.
{"formula": "ScRhTe", "space_group": "F-43m", "property": "lattice thermal conductivity", "of": {"temperature_K": 300}, "method": {"name": "the phonons' Boltzmann equation with three-phonon, four-phonon and isotope scattering, and wave-like tunnelling between branches, on forces from r²SCAN", "program": "The DFT code, phono3py 4.13 and FourPhonon 1.3, with our own scripts for the force constants", "known_error": "In our test of r²SCAN near 300 K on 44 crystals that are bonded in three dimensions, it lay typically 13% above single crystals' measured values and 50% above polycrystals', and one in ten was off by a factor of 2."}, "notes": ["The conductivity is a mean over directions, for the perfect lattice as it is at 0 K, whether or not that survives to this temperature.", "The force constants were fitted to the forces in 78 randomly displaced supercells, with Born charges found by perturbation theory with r²SCAN.", "The strongest bonds set the cubic forces' share, which says little of a loosely held atom.", "The carriers' medians are weighted by the heat that each mode carries, and that of the free path needn't be the product of the other two. These medians follow whichever modes still carry the heat, so more scattering can raise them.", "Branches are counted from the lowest at each wavevector.", "The phonons' mesh has 4,913 wavevectors, and a listed mode's share of the heat is that of all its equivalent wavevectors together. The modes nearest Γ also stand for the longer waves that the mesh misses, so their shares, and those of the lowest frequencies, depend on the mesh.", "The grains' walls are taken to scatter every phonon.", "The crystal is taken as perfectly ordered, and any mixing of its elements on one kind of site, as in a solid solution, would usually lower the conductivity, and greatly if their masses differ widely.", "Wavevectors q are in the reciprocal axes of the conventional cell.", "The values leave out spin–orbit coupling."], "caution": "The crystal's structure or ground state is in some doubt; see the notes after the results.", "structure": {"cell": {"a": 6.276}, "sites": [["Sc", "4a", 0, 0, 0], ["Rh", "4c", 0.25, 0.25, 0.25], ["Te", "4b", 0.5, 0.5, 0.5]], "relaxed_in": "r²SCAN", "starting_structure": "a calculated one from the Materials Project"}, "values": {"conductivity_W_per_m_K": 13, "isotopically_pure_conductivity_W_per_m_K": 13, "conductivity_in_100_nm_grains_W_per_m_K": 7.7, "frequency_below_which_heat_is_carried_in_100_nm_grains_cm-1": {"50%": 87, "90%": 142}, "percent_of_heat_by_the_lowest_three_branches_in_100_nm_grains": 90, "lattice_thermal_diffusivity_mm2_per_s": 6.9, "isochoric_heat_capacity_MJ_per_m3_K": 1.9, "heat_carriers": {"median_free_path_nm": 47, "median_speed_km_per_s": 2.5, "median_lifetime_ps": 17, "percent_of_heat_capacity_that_carries_half_the_heat": 2.8}, "frequency_below_which_heat_is_carried_cm-1": {"50%": 70, "90%": 123}, "percent_of_heat_by_frequency_cm-1": {"0 to 20": 11, "20 to 40": 14, "40 to 60": 16, "60 to 80": 18, "80 to 100": 17, "100 to 120": 13, "120 to 140": 4, "140 to 160": 3, "over 160": 3}, "percent_of_heat_by_branch": {"1": 29, "2": 34, "3": 31, "4": 3, "5": 1, "6": 1, "7 to 9": 2}, "modes_that_carry_the_most_heat": [{"branch": 3, "at": "q = (1/17, 1/17, 1/17)", "equivalent_wavevectors": 8, "frequency_cm-1": 28, "speed_km_per_s": 5.0, "lifetime_ps": 110, "percent_of_heat": 4.1}, {"branch": 1, "at": "q = (1/17, 1/17, 1/17)", "equivalent_wavevectors": 8, "frequency_cm-1": 14, "speed_km_per_s": 2.6, "lifetime_ps": 390, "percent_of_heat": 4.0}, {"branch": 2, "at": "q = (1/17, 1/17, 1/17)", "equivalent_wavevectors": 8, "frequency_cm-1": 14, "speed_km_per_s": 2.6, "lifetime_ps": 390, "percent_of_heat": 4.0}, {"branch": 3, "at": "q = (2/17, 2/17, 0)", "equivalent_wavevectors": 12, "frequency_cm-1": 44, "speed_km_per_s": 4.8, "lifetime_ps": 65, "percent_of_heat": 2.6}, {"branch": 3, "at": "q = (3/17, 1/17, 1/17)", "equivalent_wavevectors": 24, "frequency_cm-1": 51, "speed_km_per_s": 4.7, "lifetime_ps": 34, "percent_of_heat": 2.5}, {"branch": 3, "at": "q = (2/17, 0, 0)", "equivalent_wavevectors": 6, "frequency_cm-1": 31, "speed_km_per_s": 4.9, "lifetime_ps": 87, "percent_of_heat": 2.2}, {"branch": 1, "at": "q = (2/17, 0, 0)", "equivalent_wavevectors": 6, "frequency_cm-1": 17, "speed_km_per_s": 2.6, "lifetime_ps": 210, "percent_of_heat": 1.6}, {"branch": 2, "at": "q = (2/17, 0, 0)", "equivalent_wavevectors": 6, "frequency_cm-1": 17, "speed_km_per_s": 2.6, "lifetime_ps": 210, "percent_of_heat": 1.6}], "heat_capacity_weighted_anharmonic_linewidth_percent_of_frequency": 0.49, "cubic_forces_at_classical_thermal_displacements_percent_of_harmonic": 16, "four_phonon_percent_of_heat_carrying_phonons_scattering": 5, "tunnelling_percent_of_conductivity": 0}, "ground_state": {"method": "r²SCAN", "program": "dft", "energy_above_hull_meV_per_atom": 0, "magnetic_order": "none"}, "notes_on_the_results": {"notes": ["The conductivity would be 6% higher without four-phonon scattering, and 1% lower in the relaxation-time approximation.", "Our own correction for the longest sound waves, which phono3py's mesh samples poorly, gives 8% of the conductivity.", "By the fitted force constants, the lowest optical mode at Γ is 169 cm⁻¹, with 52% of its kinetic energy on Rh and 47% on Te; and the lowest mode of the waves that double the cell, at L, is 89 cm⁻¹, moving the atoms mostly across the wavevector, with 55% of its kinetic energy on Rh and 40% on Te. A mode can be low because its atoms are heavy, so these shares needn't show which atom is held most loosely.", "A separate calculation of its harmonic spectrum, by frozen waves, found no imaginary mode at its own wavevectors.", "The remaining notes are on the crystal's structure and ground state.", "Without spin–orbit coupling, a narrow gap in r²SCAN of a compound of Sb, Te, Hg or Tl can be too wide as well as too narrow."]}, "run_times": {"this_property": ["Drawing of randomly displaced supercells: 1 s on 4 vCPUs (Intel Xeon).", "r²SCAN single point, 75 runs: from 10 s (21 atoms, 16 k-points) to 58 s (18 atoms, 24 k-points) on 4 vCPUs, summing to 29 min.", "r²SCAN single point, 7 runs (30 atoms): from 9 s (16 k-points) to 23 s (36 k-points) on 16 vCPUs (AMD EPYC), summing to 1.7 min.", "r²SCAN DFPT permittivity and Born charges with their ground state (3 atoms, 7×7×7 k-mesh, further k-points of its own for the field's response): 11 s on 4 vCPUs (Intel Xeon 6975P-C).", "phono3py and FourPhonon, phonon Boltzmann transport with three-phonon scattering and randomly sampled four-phonon processes, after a fit of force constants to given forces (3 atoms, 4,913 three-phonon q-points): 75 s on 16 vCPUs (AMD EPYC).", "Together these used 2.8 vCPU-hours."]}}